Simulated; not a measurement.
{"formula": "SrGa2Te4", "space_group": "Cccm", "property": "Seebeck coefficient against doping and temperature", "of": {"carriers": "holes"}, "method": {"name": "Boltzmann equation at a constant relaxation time, on r²SCAN's bands with spin–orbit coupling and without rVV10", "program": "The DFT code and BoltzTraP2 26.3.1", "known_error": "In our tests on 18 doped crystals with gaps under 1 eV in r²SCAN, it missed 76 measured coefficients by 24 μV/K in the median, and nine in ten by under 100. Our checks add no k-points between the lines that a note describes, so a value can occasionally be off by several times what they show, above all where many bands cross near an edge, as in a supercell."}, "notes": ["The undoped values hang on the gap, and the coefficient above all on the assumption that electrons and holes have the same relaxation time. At 300 K they hold only for a perfect crystal, since a real one's defects can outnumber so few carriers.", "Each mass is that of one parabolic band with as many holes and the same conductivity or Seebeck coefficient. Those are of the holes alone, and count the undoped crystal's own among them.", "The values without an axis are for grains of all orientations side by side.", "While one sign of carrier conducts, the coefficient depends on how the relaxation time changes with energy, and not on its length. The second set of values has scattering in proportion to the density of states, which in doped crystals missed measurements by more, nearly always falling short, and sometimes had the wrong sign.", "The highest power factor is sought among the dopings of 10¹⁷ to 10²¹ per cm³ that give the coefficient the carriers' own sign, and leave the Fermi level within 0.5 eV of the gap.", "Doping only moves the Fermi level in the static crystal's bands, which is crude at 10²¹ per cm³. Phonon drag and polarons are left out, and whether the crystal can be so doped or so heated isn't calculated.", "The remaining notes are on the crystal's structure and ground state.", "Without spin–orbit coupling, a narrow gap in r²SCAN+rVV10 of a compound of Sb, Te, Hg or Tl can be too wide as well as too narrow.", "With spin–orbit coupling a gap in r²SCAN+rVV10 is usually too narrow, so it needn't be nearer the real one than the gap without."], "caution": "Some of these results are doubtful; see the notes after them.", "structure": {"cell": {"a": 6.727, "b": 11.659, "c": 11.711}, "sites": [["Sr", "4a", 0, 0, 0.25], ["Ga", "8l", 0.0012, 0.2582, 0], ["Te", "8k", 0.25, 0.25, 0.1739], ["Te", "8l", 0.2377, 0.9236, 0]], "relaxed_in": "r²SCAN+rVV10", "starting_structure": "a measured one from the Crystallography Open Database"}, "values": {"net_doping_per_cm3": [1e+18, 1e+19, 1e+20, 1e+21], "seebeck_coefficient_microvolt_per_K": {"300 K": [491, 298, 134, 49], "600 K": [492, 409, 225, 86], "900 K": [-92, 358, 280, 114]}, "seebeck_coefficient_with_scattering_by_density_of_states_microvolt_per_K": {"300 K": [402, 212, 72, 29], "600 K": [-62, 315, 150, 51], "900 K": [-332, -138, 193, 70]}, "seebeck_coefficient_by_axis_microvolt_per_K": {"a": {"300 K": [471, 278, 114, 50], "600 K": [511, 389, 207, 86], "900 K": [-13, 376, 268, 113]}, "b": {"300 K": [518, 324, 151, 45], "600 K": [487, 425, 237, 81], "900 K": [-116, 351, 284, 109]}, "c": {"300 K": [550, 356, 175, 52], "600 K": [444, 447, 255, 93], "900 K": [-180, 324, 300, 121]}}, "conductivity_over_relaxation_time_1e18_per_ohm_m_s": {"300 K": [0.047, 0.46, 3.8, 26], "600 K": [0.039, 0.35, 3.2, 25], "900 K": [0.23, 0.34, 2.9, 24]}, "conductivity_over_relaxation_time_by_axis_1e18_per_ohm_m_s": {"a": {"300 K": [0.094, 0.89, 6.6, 35], "600 K": [0.064, 0.58, 5.1, 35], "900 K": [0.28, 0.51, 4.3, 33]}, "b": {"300 K": [0.031, 0.31, 3.0, 24], "600 K": [0.032, 0.28, 2.7, 23], "900 K": [0.21, 0.3, 2.5, 21]}, "c": {"300 K": [0.017, 0.17, 1.9, 18], "600 K": [0.022, 0.19, 1.9, 18], "900 K": [0.2, 0.23, 1.8, 17]}}, "undoped_seebeck_coefficient_microvolt_per_K": {"300 K": -356, "600 K": -230, "900 K": -171}, "undoped_seebeck_coefficient_with_scattering_by_density_of_states_microvolt_per_K": {"300 K": -845, "600 K": -463, "900 K": -324}, "undoped_seebeck_coefficient_by_axis_microvolt_per_K": {"a": {"300 K": null, "600 K": -117, "900 K": -105}, "b": {"300 K": -504, "600 K": -268, "900 K": -190}, "c": {"300 K": -707, "600 K": -349, "900 K": -239}}, "undoped_conductivity_over_relaxation_time_1e18_per_ohm_m_s": {"300 K": 5.5e-05, "600 K": 0.026, "900 K": 0.26}, "undoped_conductivity_over_relaxation_time_by_axis_1e18_per_ohm_m_s": {"a": {"300 K": 7.3e-05, "600 K": 0.031, "900 K": 0.3}, "b": {"300 K": 4.8e-05, "600 K": 0.024, "900 K": 0.24}, "c": {"300 K": 4.3e-05, "600 K": 0.022, "900 K": 0.23}}, "undoped_carriers_of_each_sign_per_cm3": {"300 K": 340000000000000.0, "600 K": 1.8e+17, "900 K": 2e+18}, "fermi_level_below_the_valence_band_top_eV": {"300 K": [-0.08, -0.02, 0.06, 0.24], "600 K": [-0.23, -0.11, 0.02, 0.23], "900 K": [-0.34, -0.23, -0.04, 0.21]}, "conductivity_mass_in_electron_masses": {"300 K": [0.6, 0.61, 0.74, 1.1], "600 K": [0.81, 0.81, 0.87, 1.1], "900 K": [0.95, 0.95, 0.99, 1.2]}, "seebeck_mass_in_electron_masses": {"300 K": [0.98, 1.0, 1.1, 1.6], "600 K": [1.2, 1.2, 1.3, 1.5], "900 K": [1.3, 1.3, 1.4, 1.4]}, "highest_power_factor_over_relaxation_time_1e10_W_per_m_K2_s": {"300 K": 6.8, "600 K": 21, "900 K": 33}, "doping_at_that_power_factor_per_cm3": {"300 K": 9e+19, "600 K": 5e+20, "900 K": 6e+20}, "seebeck_coefficient_at_that_power_factor_microvolt_per_K": {"300 K": 141, "600 K": 124, "900 K": 152}, "gap_of_these_bands_eV": 0.52}, "ground_state": {"method": "r²SCAN+rVV10", "program": "dft", "energy_above_hull_meV_per_atom": 0, "magnetic_order": "none"}, "notes_on_the_results": {"notes": ["The undoped crystal's own electrons and holes change the coefficient by 10 μV/K or more up to 10¹⁸ per cm³ at 600 K and up to 10¹⁹ at 900 K, and the second set's often at heavier doping and lower temperature too. Those values, of which some even have their sign reversed, hang on the gap, and on giving electrons and holes the same relaxation time. r²SCAN usually makes a gap too narrow. HSE06 gives these bands a gap of 0.85 eV.", "The bands have a gap of 0.52 eV, against a gap of 0.70 eV without spin–orbit coupling.", "Within 0.3 eV of their top, the valence bands have maxima at Γ (one valley), at Γ (one valley, 0.14 eV lower) and at a point near k = (0, 0, 0.14) (2 valleys, 0.22 eV lower). Here k is in the reciprocal axes of the conventional cell. Valleys with a barrier of under 15 meV between them count as one. Where two bands cross, the interpolation can make the crossing look like a valley.", "The sums count the calculated bands' states within 1.2 eV of the band edges, with BoltzTraP2's limit on the Fermi function's argument (fd._FD_XMAX) set to 60. For the second set, our script finds the mean squared velocity at each energy in bins of 0.005 meV, on up to eight randomly shifted k-meshes.", "BoltzTraP2 interpolated the bands from 343 k-points that symmetry leaves distinct, and misses further points near the edges by about 1 meV. The crystal's lattice planes lie up to 11.7 Å apart, so each k-point near a band edge was put on a line of 12 across the zone, at right angles to those planes. As a check, the sums were repeated with lines of half as many, and with a Fourier series that is smoother from one line to the next, each time with other random shifts. That changes the given tables of Seebeck coefficients and conductivities by 4% or less, with a coefficient's size taken as at least 86 μV/K and at most 500. Any that it changes by over 5%, or doesn't give, is null, as is an axis's coefficient wherever its conductivity is. So is any mass or power factor that rests on one, or itself changes by over 10%, or whose best doping isn't settled.", "The remaining notes are on the crystal's structure and ground state.", "Learned potentials relaxed some other structures of this formula and put them higher, and DFT didn't calculate them, so one may still be lower."]}, "run_times": {"this_property": ["r²SCAN single point, 2 runs (14 atoms): 12 s (24 k-points) and 21 s (108 k-points) on 4 vCPUs (AMD EPYC).", "r²SCAN single point with band energies (14 atoms, 48 k-points, bands at 56 k-points): 12 s on 16 vCPUs (AMD EPYC).", "r²SCAN single point with band energies (14 atoms, 48 k-points, bands at 21 k-points): 25 s on 4 vCPUs (AMD EPYC).", "r²SCAN+SOC single point with band energies, 4 runs (14 atoms, 48 k-points): from 38 s (bands at 26 k-points) to 3.3 min (bands at 108 k-points) on 16 vCPUs, summing to 8.1 min.", "r²SCAN+SOC single point with band energies (14 atoms, 48 k-points, bands at 61 k-points): 44 s on 16 vCPUs (Intel Xeon 6975P-C).", "BoltzTraP2, band interpolation and Boltzmann transport, 3 runs (14 atoms, 8 bands): from 7 s to 9 s (both of those: 343 irreducible k-points) on 4 vCPUs (AMD EPYC), summing to 23 s.", "BoltzTraP2, band interpolation and search for valleys (14 atoms, 8 bands, 134 irreducible k-points): 3 s on 4 vCPUs (Intel Xeon).", "Together these used 2.5 vCPU-hours."]}}